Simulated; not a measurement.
{"formula": "CaHF", "space_group": "F-43m", "property": "orbital make-up of the electronic states", "method": {"name": "r²SCAN, with Löwdin's projections of the states", "program": "our DFT code", "known_error": "In our tests on 61 crystals, our DFT code and VASP agreed within 0.05 eV on a centre and 1 point on a share nine times in ten, but another choice of orbitals often changes a share by 10 to 60% of itself, and typically moves a centre by 0.1 eV, or by 0.3 for an early metal's d and 0.7 for a metal's p."}, "notes": ["Our DFT code projects the states on free atoms' orbitals, made orthogonal by Löwdin's method, and our own script averages over energy, so counts and shares are approximate.", "A shell's centre is the mean energy of the middle 80% of its filled states, over all its element's atoms, and its marks are the means around their 10% and 90% points. Its count includes its share of the bonds, so a formally empty shell has one too.", "What a shell has below the lowest energy that is counted, as in the 2s bands of N, O and F, is left out, so its count can be short.", "Energies are from the valence-band top, and states are counted down to −12 eV. A shell may have gaps between its marks, so its centre is a mean and needn't be a level. Weight in a distant band can pull a mark far out, and the centre too.", "The shares of the highest filled and the lowest empty state are means over any states that are degenerate with them. Those within 0.3 eV can differ, since a flatter band nearby can outweigh that state.", "The rest of the states lies in shells that aren't named, such as most elements' outer s, or in no orbital, as between the atoms. Most metals' empty p shells aren't projected on, so their neighbours' counts and shares take in part of that weight.", "The empty d shell of Ca is projected on for the shares, and not for the counts.", "The d shell of Ca is wide enough to take in part of the neighbours' states, so its weight in the filled states can be too high.", "The remaining notes are on the crystal's structure and ground state.", "The gap in r²SCAN is typically 20 to 30% too narrow, by our tests."], "structure": {"cell": {"a": 5.424}, "sites": [["Ca", "4a", 0, 0, 0], ["H", "4c", 0.25, 0.25, 0.25], ["F", "4d", 0.75, 0.75, 0.75]], "relaxed_in": "r²SCAN", "starting_structure": "a calculated one from the Materials Project"}, "values": {"filled_shells": {"H 1s": {"electrons_per_atom": 1.7, "centre_eV": -0.37, "lower_mark_eV": -1.9, "upper_mark_eV": -0.2}, "F 2p": {"electrons_per_atom": 5.8, "centre_eV": -4.03, "lower_mark_eV": -4.4, "upper_mark_eV": -3.7}}, "shares_within_0.3_eV_of_the_valence_band_top_percent": {"H 1s": 62, "Ca 3d": 19, "F 2p": 13, "the rest": 6}, "shares_within_0.3_eV_of_the_conduction_band_bottom_percent": {"Ca 3d": 87, "F 2p": 7, "the rest": 6}, "shares_of_the_highest_filled_state_percent": {"H 1s": 63, "Ca 3d": 18, "F 2p": 15, "the rest": 3}, "shares_of_the_lowest_empty_state_percent": {"Ca 3d": 84, "F 2p": 10, "the rest": 6}}, "ground_state": {"method": "r²SCAN", "program": "our DFT code", "energy_above_hull_meV_per_atom": 24, "magnetic_order": "none"}, "run_times": {"this_property": ["Our DFT code, r²SCAN single point with density of states, 2 runs (3 atoms, 8×8×8 k-mesh, 18×18×18 k-mesh for the density of states): 8 to 11 s each on 4 vCPUs (Intel Xeon).", "Of these, the runs added for the analysis of the shells (methods run: r²SCAN) used 44 vCPU-seconds.", "Of these, the runs added for the analysis of the band edges (methods run: r²SCAN) used 32 vCPU-seconds.", "A calculation may also rest on runs that weren't added for it."]}}